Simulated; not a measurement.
{"film": "amorphous In–Zn oxide (In:Zn = 1:3)", "defect": "an added water molecule", "series": "Water molecules in amorphous In–Zn oxide (In:Zn = 1:3), from site to site", "method": "Plane-wave PAW DFT in our DFT code, at the one k-point (¼, ¼, ¼) and at the film's own fixed lattice. r²SCAN found the structures, with the middle of a smooth cutoff at 330 eV in the searches and then at 540 eV. HSE06, DD-PBE0 and HISS are single points at those structures, at 510 eV. DD-PBE0 has 1/ε∞ = 0.252 of exact exchange, by the film's calculated ε∞, and HISS is a double range-separated hybrid. An even number of electrons was relaxed without spin, and then tested for a lower magnetic state in r²SCAN, but not in the hybrids. \"HSE06, relaxed\" is no single point, but has each structure converged again in HSE06. At each charge DFT relaxed starting structures about the site. Where a first round of those gave a form of the wanted sort, with an even number of electrons, a learned potential proposed more. The lowest form of that sort was taken, which needn't be the lowest in the cell. Where hops were searched, it then settled, step by step, into any lower minimum that it reaches with its charge kept, either over less than 0.2 eV or, if that minimum is no hop away, by a way no higher than its lowest hop. The film wasn't annealed about it. Only the neutral molecule was searched, whole or split into two hydroxyls. For those, each H in turn was also tried on every O within 6 Å of the chosen one, so they needn't be neighbours. The first starts lay within about 3.5 Å of the chosen O, and were followed wherever they relaxed to. No dispersion correction was added, which would lower a molecule's energy in the film. Its turning and rattling are treated as harmonic vibrations, which is crude in a wide void. A formation energy counts from the free molecule at rest. The edges are from a 2×2×2 mesh through Γ. Electrons that spread over more than a quarter of the atoms are the band's, and give no value. Atoms' charges and spins, lengths and harmonic wavenumbers are r²SCAN's, the last with all but the defect's own atoms held. A free energy adds the ideal gases, those atoms' modes and an O₂'s spin states, less the chosen O's three modes for each O of the film that those atoms include or replace, and no other change in the film's vibrations or edges. To see whether the glass itself had relaxed, each of r²SCAN's forms was undone and relaxed, which can miss a gain. A form one hop away wasn't, and may include one. It's the end of a hop that was recorded, and others may end lower. In, Ga and Zn count as bonded to O, F or N within 2.65, 2.35 and 2.5 Å, and to Cl within 0.35 more. Two anions are bonded within 2.1 Å, or 2.3 with Cl. A metal's count of O leaves out an added O₂. Its bond to O is broken or made if it passes that length by 0.15 Å on both sides. Coordinates are in Å from the middle of the defect's anions, or from the O that has most of a lone hole, as are a form's distances to the chosen site and to other forms. The film's change leaves out any atom that is added or taken out, with its bonds.", "film's_making": "The film is modelled by 7 cubic, periodic and stoichiometric cells of 153 atoms, with no surface and no hydrogen of their own. A learned potential cooled each from a melt, at 30 K/ps from 1,900 to 700 K, at no pressure. Most compositions were cooled more slowly, but those like this one then tend to crystallise. 3 more of this film's cells were dropped for beginning to crystallise. r²SCAN relaxed the cells to zero pressure, though a cube keeps a shear stress of about 1 GPa, and aged them: it put a vacancy (neutral, and +2) or a proton at each O, or a hydride beside each metal atom, relaxed, undid that and relaxed again, and kept any form that was over 0.04 eV lower with no O–O or metal–metal bond. A wider search can still find lower ones. A sputtered or ALD film isn't made so, and its structure may differ.", "known_errors": "At 30 sites of ten such defects in three compositions, r²SCAN's search was repeated with up to twice the starts and other random shakes. Of their 55 forms, 51 kept their energy within 0.05 eV. The other four differed by 0.3 to 0.5 eV (20 to 35% of r²SCAN's mean gap), two each way, so a search can miss a lower form. In cells four times as large, relaxed again in r²SCAN at the lower cutoff and with no new search, 55 formation energies moved by 0.13 eV, and 39 levels by 0.12 (root mean squares; both about 9% of that gap). Those of charged added O, of two holes and of two trapped electrons moved by up to 0.5. At the same structures, 16 r²SCAN levels differed in VASP by 0.04 eV, and 47 formation energies by 0.08 (root mean squares; 3 and 6% of that gap).", "lab_check": "No energy or level of this defect in an amorphous film was compared with a measurement, so those and their trends with composition are unchecked. In crystals, the enthalpies of making Zn(OH)₂, GaOOH and In(OH)₃ from their metals' oxides and water vapour were compared with measured ones, at 298 K and with r²SCAN's harmonic modes. HSE06's were 20% off (0.14 eV for each H₂O; a root mean square), within our bar of 0.2 eV, DD-PBE0's 19%, HISS's 18% and r²SCAN's 6%. HSE06's changes between metals were off by 97% of the measured changes (0.2 eV), which misses our bar of 50%, mostly as it binds GaOOH's water too weakly. The other hybrids' were about as far off, and r²SCAN's by 25%.", "cell": {"atoms": "In18 Zn54 O81", "side_Å": 12.36, "film's_density_g/cm³": 6.03}, "site": "cell 4, site 146, an O that was chosen beside its cell's widest void", "cell's_gap_eV": {"r²SCAN": 1.01, "HSE06": 2.14, "DD-PBE0": 2.85, "HISS": 3.04, "HSE06, relaxed": 2.18}, "charges": [{"charge": "0", "starting_structures": "169", "it_is": "two hydroxyls", "its_anions": [{"atom": "O", "its_metals_(and_how_many_O_each_has)": "Zn at 1.95 Å (4 O), Zn at 2.09 Å (5 O), Zn at 2.13 Å (4 O)", "Bader_charge_e": -1.29}, {"atom": "O", "its_metals_(and_how_many_O_each_has)": "Zn at 2.01 Å (4 O), In at 2.19 Å (6 O), Zn at 2.46 Å (5 O)", "Bader_charge_e": -1.29}], "hydrogen": [{"nearest_O_Å": 0.981, "next_O_Å": 1.96, "between_those_O_Å": 2.9, "nearest_O's_metals": "Zn at 1.95 Å (4 O), Zn at 2.09 Å (5 O), Zn at 2.13 Å (4 O)", "other_H_Å": 6.278, "Bader_charge_e": 0.59}, {"nearest_O_Å": 0.983, "next_O_Å": 1.78, "between_those_O_Å": 2.71, "nearest_O's_metals": "Zn at 2.01 Å (4 O), In at 2.19 Å (6 O), Zn at 2.46 Å (5 O)", "other_H_Å": 6.278, "Bader_charge_e": 0.59}], "from_the_chosen_site_Å": 4.18, "film's_change": {"furthest_move": "O by 1.42 Å", "move_over_0.5_Å": "3 O", "bonds_broken": "4 Zn–O", "bonds_made": "1 In–O and 2 Zn–O"}, "its_own_atoms'_wavenumbers_cm⁻¹": [3403, 3333, 1035, 1010, 876, 859, 482, 454, 322, 316, 255, 227], "formation_energy_eV": {"r²SCAN": -0.87, "HSE06": -0.54, "DD-PBE0": -0.57, "HISS": -0.77, "HSE06, relaxed": -0.54}, "to_add_for_a_free_energy_eV": {"against": "0.01 bar of H₂O", "100 °C": 0.86}, "lowest_form_of_the_other_sort": {"it_is": "a whole molecule", "its_anions": [{"atom": "O", "its_metals_(and_how_many_O_each_has)": "In at 2.21 Å (6 O)", "Bader_charge_e": -1.32}], "hydrogen": [{"nearest_O_Å": 1.019, "next_O_Å": 1.44, "between_those_O_Å": 2.43, "nearest_O's_metals": "In at 2.21 Å (6 O)", "other_H_Å": 1.533, "Bader_charge_e": 0.63}, {"nearest_O_Å": 1.037, "next_O_Å": 1.5, "between_those_O_Å": 2.5, "nearest_O's_metals": "In at 2.21 Å (6 O)", "other_H_Å": 1.533, "Bader_charge_e": 0.62}], "from_the_chosen_site_Å": 2.29, "film's_change": {"furthest_move": "O by 0.32 Å"}, "its_own_atoms'_wavenumbers_cm⁻¹": [2694, 2365, 1634, 1116, 961, 829, 502, 296, 181], "formation_energy_eV": {"r²SCAN": -0.15, "HSE06": 0.16, "DD-PBE0": 0.14, "HISS": -0.02, "HSE06, relaxed": 0.16}, "to_add_for_a_free_energy_eV": {"against": "0.01 bar of H₂O", "100 °C": 0.81}}}], "two_hydroxyls_over_the_whole_molecule_eV": {"r²SCAN": -0.72, "HSE06": -0.7, "DD-PBE0": -0.71, "HISS": -0.76, "HSE06, relaxed": -0.7}, "notes": ["At charge 0, the film doesn't go back once the defect is undone, but in r²SCAN stays 0.18 eV over where it began."], "note_on_the_runs": "A run of rough relaxations has up to four, with the time of all and the steps of the longest.", "run_times": ["rough r²SCAN relaxations of a search, in our DFT code, 46 runs (153 to 156 atoms): 101 to 2,170 s each on 4 vCPUs (AMD EPYC, Intel Xeon).", "relaxations with a learned potential, and not DFT (156 atoms): 8 s on one shared H100.", "r²SCAN relaxation and single point, in our DFT code, 3 runs (153 to 156 atoms): 169 to 311 s each on 8 vCPUs (AMD EPYC, Intel Xeon).", "single points in HSE06, DD-PBE0, HISS, with the search for lower states, in our DFT code, 2 runs (156 atoms): 39 to 64 s each on one H100.", "HSE06 relaxation and single point, in our DFT code, 2 runs (156 atoms): 25 to 27 s each on one H100.", "r²SCAN force constants by finite differences, in our DFT code, 3 runs (153 to 156 atoms): 251 to 1,149 s each on 8 vCPUs (AMD EPYC, Intel Xeon).", "the molecule H₂O in each method, with its modes, in our DFT code (3 atoms): 567 s on 8 vCPUs (Intel Xeon).", "rough r²SCAN relaxations of a search, in our DFT code (153 atoms): 7 s on one H200.", "r²SCAN relaxation and single point, in our DFT code (153 atoms): 16 s on one H200.", "single points in HSE06, DD-PBE0, HISS, with the search for lower states, in our DFT code (153 atoms): 40 s on one H200.", "HSE06 relaxation and single point, in our DFT code (153 atoms): 24 s on one H200.", "single points in r²SCAN, HSE06, DD-PBE0, HISS, with the search for lower states, in our DFT code (153 atoms): 109 s on one H200.", "single points in HSE06, with the search for lower states, in our DFT code (153 atoms): 31 s on one H200."]}